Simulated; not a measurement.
{"film": "amorphous In–Ga oxide (In:Ga = 3:1)", "defect": "one added F", "series": "Added F atoms in amorphous In–Ga oxide (In:Ga = 3:1), from site to site", "method": "Plane-wave PAW DFT in our DFT code, at the one k-point (¼, ¼, ¼) and at the film's own fixed lattice. r²SCAN found the structures, with the middle of a smooth cutoff at 330 eV in the searches and then at 540 eV. HSE06, DD-PBE0 and HISS are single points at those structures, at 510 eV. DD-PBE0 has 1/ε∞ = 0.255 of exact exchange, by the film's calculated ε∞, and HISS is a double range-separated hybrid. An even number of electrons was relaxed without spin, and then tested for a lower magnetic state in r²SCAN, but not in the hybrids. \"HSE06, relaxed\" is no single point, but has each structure converged again in HSE06. At each charge DFT relaxed starting structures about the site. Where a first round of those gave a form of the wanted sort, with an even number of electrons, a learned potential proposed more. The lowest form of that sort was taken, which needn't be the lowest in the cell. Where hops were searched, it then settled, step by step, into any lower minimum that it reaches with its charge kept, either over less than 0.2 eV or, if that minimum is no hop away, by a way no higher than its lowest hop. The film wasn't annealed about it. Only the ion F⁻ was searched, between the film's atoms or in the place of an O that it pushes out. The first starts lay within about 3.5 Å of the chosen O, and were followed wherever they relaxed to. A formation energy has the Fermi level at the same method's conduction edge, counts F from ½F₂ at rest, and has Kumagai and Oba's correction for a charge's images. The edges are from a 2×2×2 mesh through Γ. Electrons that spread over more than a quarter of the atoms are the band's, and give no value. Atoms' charges and spins, lengths and harmonic wavenumbers are r²SCAN's, the last with all but the defect's own atoms held. A free energy adds the ideal gases, those atoms' modes and an O₂'s spin states, less the chosen O's three modes for each O of the film that those atoms include or replace, and no other change in the film's vibrations or edges. To see whether the glass itself had relaxed, each of r²SCAN's forms was undone and relaxed, which can miss a gain. A form one hop away wasn't, and may include one. It's the end of a hop that was recorded, and others may end lower. In, Ga and Zn count as bonded to O, F or N within 2.65, 2.35 and 2.5 Å, and to Cl within 0.35 more. Two anions are bonded within 2.1 Å, or 2.3 with Cl. A metal's count of O leaves out an added O₂. Its bond to O is broken or made if it passes that length by 0.15 Å on both sides. Coordinates are in Å from the middle of the defect's anions, or from the O that has most of a lone hole, as are a form's distances to the chosen site and to other forms. The film's change leaves out any atom that is added or taken out, with its bonds.", "film's_making": "The film is modelled by 8 cubic, periodic and stoichiometric cells of 180 atoms, with no surface and no hydrogen of their own. A learned potential cooled each from a melt, at 10 K/ps from 1,900 to 700 K, at no pressure. r²SCAN relaxed the cells to zero pressure, though a cube keeps a shear stress of about 1 GPa, and aged them: it put a vacancy (neutral, and +2) or a proton at each O, or a hydride beside each metal atom, relaxed, undid that and relaxed again, and kept any form that was over 0.04 eV lower with no O–O or metal–metal bond. A wider search can still find lower ones. A sputtered or ALD film isn't made so, and its structure may differ.", "known_errors": "At 30 sites of ten such defects in three compositions, r²SCAN's search was repeated with up to twice the starts and other random shakes. Of their 55 forms, 51 kept their energy within 0.05 eV. The other four differed by 0.3 to 0.5 eV (20 to 35% of r²SCAN's mean gap), two each way, so a search can miss a lower form. In cells four times as large, relaxed again in r²SCAN at the lower cutoff and with no new search, 55 formation energies moved by 0.13 eV, and 39 levels by 0.12 (root mean squares; both about 9% of that gap). Those of charged added O, of two holes and of two trapped electrons moved by up to 0.5. At the same structures, 16 r²SCAN levels differed in VASP by 0.04 eV, and 47 formation energies by 0.08 (root mean squares; 3 and 6% of that gap).", "lab_check": "No energy or level of this defect in an amorphous film was compared with a measurement, so those and their trends with composition are unchecked. In crystals, the enthalpies of making ZnF₂ and GaF₃ from their metals' oxides and F₂, with O₂ given off, were compared with measured ones, at 298 K and with r²SCAN's harmonic modes. HSE06's were 2.5% off (0.05 eV for each F; a root mean square), within our bar of 0.2 eV, r²SCAN's and DD-PBE0's 3%, and HISS's 6%. HSE06's gap of amorphous InGaZnO₄ is 21% under measured ones, and DD-PBE0's and HISS's are 8 to 9% over.", "cell": {"atoms": "In54 Ga18 O108", "side_Å": 13.27, "film's_density_g/cm³": 6.51}, "site": "cell 1, site 148, an O that was chosen at random, apart from its cell's others", "cell's_gap_eV": {"r²SCAN": 1.26, "HSE06": 2.26, "DD-PBE0": 3.0, "HISS": 3.22, "HSE06, relaxed": 2.33}, "calculated_static_permittivity_in_the_correction": 15.0, "charges": [{"charge": "−1", "starting_structures": "45", "it_is": "a fluoride ion", "its_anions": [{"atom": "F", "its_metals_(and_how_many_O_each_has)": "Ga at 1.86 Å (4 O), In at 2.55 Å (5 O)", "Bader_charge_e": -0.8}], "from_the_chosen_site_Å": 4.67, "film's_change": {"furthest_move": "O by 0.69 Å", "move_over_0.5_Å": "2 O", "bonds_made": "2 In–O"}, "atoms_within_3.5_Å_xyz": "F 0.00 0.00 0.00; Ga 0.63 -1.55 -0.80; O 2.20 -1.09 0.54; In -1.22 1.35 1.79; O -2.21 -0.42 1.35; O -0.96 -1.88 -1.78; Ga 2.04 0.26 1.84; O -0.17 2.73 0.58; O 1.56 -0.72 -2.23; In 2.58 0.63 -1.04; O -0.04 1.48 -2.65; In -2.59 -1.53 -0.50; O 0.64 1.02 2.80; O 2.57 1.67 0.80; O 0.86 -3.23 -0.08; O -3.16 0.31 -1.23", "its_own_atoms'_wavenumbers_cm⁻¹": [467, 228, 185], "formation_energy_eV": {"r²SCAN": -2.85, "HSE06": -2.76, "DD-PBE0": -3.1, "HISS": -3.42, "HSE06, relaxed": -2.8}, "of_which_the_images'_correction_in_r²SCAN_eV": 0.1, "to_add_for_a_free_energy_eV": {"against": "1 bar of F₂", "100 °C": 0.32}}], "note_on_the_runs": "A run of rough relaxations has up to four, with the time of all and the steps of the longest.", "run_times": ["rough r²SCAN relaxations of a search, in our DFT code, 13 runs (180 to 181 atoms): 99 to 2,873 s each on 4 vCPUs (AMD EPYC, Intel Xeon).", "relaxations with a learned potential, and not DFT (181 atoms): 7 s on one shared H100.", "r²SCAN relaxation and single point, in our DFT code (181 atoms): 261 s on 8 vCPUs (AMD EPYC).", "single points in HSE06, DD-PBE0, HISS, with the search for lower states, in our DFT code (181 atoms): 41 s on one H100.", "HSE06 relaxation and single point, in our DFT code (181 atoms): 36 s on one H100.", "r²SCAN force constants by finite differences, in our DFT code, 2 runs (180 to 181 atoms): 293 s each on 8 vCPUs (AMD EPYC).", "the molecule F₂ in each method, with its modes, in our DFT code (2 atoms): 210 s on 8 vCPUs (AMD EPYC 9755).", "rough r²SCAN relaxations of a search, in our DFT code (180 atoms): 10 s on one H200.", "r²SCAN relaxation and single point, in our DFT code (180 atoms): 19 s on one H200.", "single points in HSE06, DD-PBE0, HISS, with the search for lower states, in our DFT code (180 atoms): 48 s on one H200.", "HSE06 relaxation and single point, in our DFT code (180 atoms): 31 s on one H200.", "single points in r²SCAN, HSE06, DD-PBE0, HISS, with the search for lower states, in our DFT code (180 atoms): 139 s on one H200.", "single points in HSE06, with the search for lower states, in our DFT code (180 atoms): 42 s on one H200."]}